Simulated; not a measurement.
{"formula": "Ba2AlH7", "space_group": "C2/c", "property": "electric field gradients and quadrupole couplings", "method": {"name": "r²SCAN", "program": "dft", "known_error": "In our tests on 74 crystals, 83 quadrupole couplings of various elements lay typically 10% from the measured ones, and within 25% four times in five, though small ones can be far off."}, "notes": ["The gradients are for atoms at rest. Vzz is the tensor's principal value of largest size. A coupling is the size of eQVzz/h, for the isotope's tabulated quadrupole moment Q (Stone, IAEA, INDC(NDS)-0833, 2021). A site's number counts its element's sites in the structure's order.", "Our tests had no ²H.", "The remaining notes are on the crystal's structure and ground state.", "The gap in r²SCAN is typically 20 to 30% too narrow, by our tests."], "caution": "Some of these results are doubtful; see the notes after them.", "structure": {"cell": {"a": 14.207, "b": 10.218, "c": 8.542, "beta": 114.83}, "sites": [["Ba", "8f", 0.0935, 0.1646, 0.0181], ["Ba", "8f", 0.1435, 0.4247, 0.4779], ["Al", "8f", 0.1759, 0.1441, 0.7006], ["H", "8f", 0.0572, 0.3965, 0.1252], ["H", "8f", 0.082, 0.0437, 0.717], ["H", "8f", 0.1008, 0.1518, 0.478], ["H", "8f", 0.1019, 0.2791, 0.7213], ["H", "8f", 0.2347, 0.2534, 0.3261], ["H", "8f", 0.2414, 0.0049, 0.6845], ["H", "8f", 0.2512, 0.3558, 0.0787]], "relaxed_in": "r²SCAN", "starting_structure": "a measured one, of the deuterated compound, from the Crystallography Open Database"}, "values": {"sites": {"Ba1": {"Vzz_1e21_V_per_m2": 4.88, "asymmetry": 0.88, "isotope": "137Ba", "quadrupole_coupling_size_MHz": 27.8, "highest_NQR_line_MHz": 15.6}, "Ba2": {"Vzz_1e21_V_per_m2": 6.26, "asymmetry": 0.27, "isotope": "137Ba", "quadrupole_coupling_size_MHz": 35.7, "highest_NQR_line_MHz": 18.1}, "Al": {"Vzz_1e21_V_per_m2": 0.62, "asymmetry": 0.31, "Vzz_axis": "towards a neighbouring H", "isotope": "27Al", "quadrupole_coupling_size_MHz": 2.19, "highest_NQR_line_MHz": 0.646}, "H1": {"Vzz_1e21_V_per_m2": -0.044, "asymmetry": 0.95, "isotope": "2H", "quadrupole_coupling_size_MHz": 0.003, "highest_NQR_line_MHz": 0.003}, "H2": {"Vzz_1e21_V_per_m2": 0.5, "asymmetry": 0.22, "isotope": "2H", "quadrupole_coupling_size_MHz": 0.034, "highest_NQR_line_MHz": 0.028}, "H3": {"Vzz_1e21_V_per_m2": 0.52, "asymmetry": 0.09, "isotope": "2H", "quadrupole_coupling_size_MHz": 0.036, "highest_NQR_line_MHz": 0.028}, "H4": {"Vzz_1e21_V_per_m2": 0.43, "asymmetry": 0.33, "isotope": "2H", "quadrupole_coupling_size_MHz": 0.03, "highest_NQR_line_MHz": 0.025}, "H5": {"Vzz_1e21_V_per_m2": 0.52, "asymmetry": 0.16, "isotope": "2H", "quadrupole_coupling_size_MHz": 0.036, "highest_NQR_line_MHz": 0.028}, "H6": {"Vzz_1e21_V_per_m2": 0.51, "asymmetry": 0.13, "isotope": "2H", "quadrupole_coupling_size_MHz": 0.035, "highest_NQR_line_MHz": 0.027}, "H7": {"Vzz_1e21_V_per_m2": 0.54, "asymmetry": 0.15, "isotope": "2H", "quadrupole_coupling_size_MHz": 0.037, "highest_NQR_line_MHz": 0.029}}}, "ground_state": {"method": "r²SCAN", "program": "dft", "energy_above_hull_meV_per_atom": 0, "magnetic_order": "none"}, "notes_on_the_results": {"notes": ["By Löwdin's projections, Al's p orbital along the axis of Vzz holds 0.66 electrons, and the two across it 0.68 each on average. These counts move charge from anions to cations, so they compare only between sites with like neighbours, and to about 0.03 electron. In our tests an imbalance of under 0.2 electron followed the gradient poorly.", "Where the asymmetry is near 1, Vzz's sign and axis say little."]}, "run_times": {"this_property": ["r²SCAN single point with electric field gradients (40 atoms, 75 k-points): 16 s on 16 vCPUs (Intel Xeon).", "r²SCAN single point (40 atoms, 75 k-points): 14 s on 16 vCPUs (AMD EPYC).", "Together these used 8.0 vCPU-minutes."]}}